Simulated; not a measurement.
{"formula": "Tl2CeGeS4", "space_group": "P2/m", "property": "effective masses", "method": {"name": "r²SCAN+rVV10 without spin–orbit coupling or phonons, as the bare bands' conductivity masses, averaged over each edge's carriers at 300 K", "program": "The DFT code and BoltzTraP2 26.3.1"}, "notes": ["A carrier's mass is the harmonic mean over directions.", "The distance to the next band is the least at one k-point, among the states within 0.1 eV of the edge.", "Spin–orbit coupling on its heavy atoms can change the masses markedly.", "Values are capped at 50 mₑ. A heavier mass is only rough, and the interpolation's noise can make it far too light.", "Coordinates of k are in the reciprocal axes of the conventional cell.", "The remaining notes are on the crystal's structure and ground state.", "r²SCAN leaves the 4f electron of trivalent Ce at the Fermi level, which can make an insulator a metal. A partly filled 4f shell has several states in r²SCAN, and a calculation can end in one that is up to 0.1 eV per atom above the lowest.", "The ground state's two gaps alone don't show whether spin–orbit coupling has inverted the bands.", "With spin–orbit coupling a gap in r²SCAN+rVV10 is usually too narrow, unless the bands are inverted, so it needn't be nearer the real one than the gap without."], "caution": "Some of these results are doubtful; see the notes after them.", "structure": {"cell": {"a": 6.922, "b": 4.029, "c": 7.616, "beta": 107.27}, "sites": [["Tl", "1a", 0, 0, 0], ["Tl", "1e", 0.5, 0.5, 0], ["Ce", "1f", 0, 0.5, 0.5], ["Ge", "1g", 0.5, 0, 0.5], ["S", "2m", 0.2362, 0, 0.6991], ["S", "2n", 0.2653, 0.5, 0.3046]], "relaxed_in": "r²SCAN+rVV10", "starting_structure": "a calculated one from the Alexandria database"}, "values": {"electron_mass_mₑ": 16, "electron_masses_by_direction_mₑ": {"along b": 7.8, "at 2° from [101]": 20, "at 7° from [10−1]": "over 50"}, "electron_density_of_states_mass_mₑ": 16, "effective_density_of_conduction_states_at_300_K_per_cm3": 1.6e+21, "conduction_bottom_at": "zone-boundary point k = (0.5, 0.5, −0.5)", "distance_to_the_next_conduction_band_eV": 0.0, "hole_mass_mₑ": 0.51, "hole_masses_by_direction_mₑ": {"at 15° from [101]": 0.29, "along b": 0.56, "at 10° from [10−1]": 1.7}, "hole_density_of_states_mass_mₑ": 0.73, "effective_density_of_valence_states_at_300_K_per_cm3": 1.6e+19, "valence_top_at": "zone-boundary point k = (0, 0.5, 0)", "distance_to_the_next_valence_band_eV": 0.81}, "ground_state": {"method": "r²SCAN+rVV10", "program": "dft", "energy_above_hull_meV_per_atom": 107, "magnetic_order": "none"}, "notes_on_the_results": {"notes": ["Electrons, whose edge lies at the zone-boundary point k = (0.5, 0.5, −0.5): 7.76 mₑ along b, 20.4 at 2° from [101] and 250 at 7° from [10−1], with a harmonic mean of 16.5. Their density-of-states mass, with all bands and valleys, is 15.7 mₑ. At the edge's own wavevector, the next band lies 0.02 eV higher. Among the states within 0.1 eV of the edge, that vertical distance falls to zero.", "The gap of these bands, 0.34 eV, is well under HSE06's with spin–orbit coupling, 0.83, so a light band's mass is probably too light.", "The conduction band may be cerium's 4f, which r²SCAN misplaces.", "The remaining notes are on the crystal's structure and ground state.", "In r²SCAN+rVV10, a gap as narrow as this crystal's is often half the real one, or less.", "Its Ce comes out tetravalent, with no moment, which is doubtful in a compound without N, O, F or Cl: in our tests Ce was trivalent in all 30 such compounds that had a gap and a measured structure, though most of their formulas ask for that. So the real crystal, if it exists, may have moments on Ce, and then a narrower gap or none, whatever the method's usual error."], "on_the_method": {"known_error": "We have no test on bands as narrow as its electrons', whose masses depend strongly on the functional, and whose real carriers often hop as small polarons."}}, "run_times": {"this_property": ["r²SCAN+rVV10 single point with band energies, 5 runs (8 atoms, 120 k-points): from 7 s (bands at 78 k-points) to 14 s (bands at 320 k-points) on 16 vCPUs (Intel Xeon), summing to 62 s.", "BoltzTraP2, band interpolation and Boltzmann transport (8 atoms, 8 bands, 593 irreducible k-points): 7 s on 4 vCPUs (AMD EPYC).", "Together these used 17 vCPU-minutes."]}}